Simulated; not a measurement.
{"material": "amorphous Ga₀.₆Ge₀.₄O₁.₂₄N₀.₃₁ on GaN", "family": "amorphous insulators on GaN and silicon carbide", "design": {"channel": "GaN", "host": "Ga", "guest": "Ge", "share": 0.4, "nitrogen": 0.2}, "what": "one cell of amorphous Ga₀.₆Ge₀.₄O₁.₂₄N₀.₃₁", "formula": "Ga29Ge19N15O59", "method": "Quenched from the melt with the learned potential PET-MAD, which also gave the vibrations, and relaxed with its cell in r²SCAN (our DFT code). The gap with vibrations is from one snapshot, so its difference from the gap at rest is noisy. A gap is at Γ. It passes over one filled level for every 20 anions, and up to as many empty ones that are spread over fewer than ten atoms. The optical permittivity is from r²SCAN in VASP.", "check_against_measurements": {"summary": "Barriers for holes were compared with 18 photoemission values from three groups, mostly of simple oxides on GaN. A change of insulator within one group's values was 0.63 eV off, against 1.03 eV for predicting no change, but among the metal oxides alone it was hardly better than predicting no change. Barriers for electrons failed the same check (1.6 eV off, no better than no change), and oxynitrides, the interface's own dipole and the other properties are unchecked.", "properties": {"barrier for holes": {"bar": "missed, with an error in a change of 0.63 eV, where 0.5 was allowed and predicting no change gives 1.03", "least_change_taken_as_resolved": "0.65 eV"}}, "failed": {"barrier for electrons": "an error in a change of 1.63 eV, against a bar of 0.50 and 1.60 for predicting no change"}}, "known_limit": "Against 12 measured cases on GaN and SiC, ten of this method's conduction edges were within about 0.8 eV, as often high as low. MgO's was about 3 eV too low, and that of an oxide of Al and Ti 1.5 eV too high. So a change in the barrier for electrons between insulators was no better than predicting none.", "caveats": ["By our own rule, a cell is partly crystallised if its cations' strongest Bragg peak is over half a perfect crystal's. Glassy ones have 0.15 to 0.4 of it, and some lie between.", "The hybrid's gaps of these glasses can miss those of real films by about 2 eV either way. Silica's is 9.9 eV against a measured 8.9 (Afanas'ev and Stesmans, 2000), and MgO's barriers on GaN are 2.3 eV for holes and 0.1 for electrons, against a measured 1.2 and 2.8 (Supardan and colleagues, 2019)."], "quench_ps": 15.3, "partly_crystallised": false, "density_g_cm3": 4.775, "optical_permittivity_zz": 3.633, "gap_ev": {"r2scan": 2.254, "hse06": 3.233, "dielectric_dependent_pbe0": 4.195, "dielectric_dependent_pbe0_with_vibrations": 3.93}, "cations": {"Ga": {"anions_around": 4.31, "median_bond_angstrom": 1.898}, "Ge": {"anions_around": 4.105, "median_bond_angstrom": 1.782}}, "largest_force_left_ev_angstrom": 0.043, "structure_from_learned_potential": {"lattice_angstrom": [[11.676, 0.0, 0.0], [0.0, 11.676, 0.0], [0.0, 0.0, 11.676]], "sites_fractional": [["Ga", 0.1159, 0.3411, 0.1955], ["O", 0.6776, 0.2914, 0.7031], ["O", 0.2974, 0.6916, 0.9943], ["O", 0.8889, 0.031, 0.3785], ["Ge", 0.6889, 0.4064, 0.4348], ["Ga", 0.3303, 0.4588, 0.0857], ["O", 0.0936, 0.0253, 0.427], ["Ge", 0.8679, 0.8005, 0.8377], ["Ge", 0.8149, 0.559, 0.2634], ["Ga", 0.3546, 0.1637, 0.3834], ["Ge", 0.6641, 0.7725, 0.3411], ["O", 0.16, 0.9016, 0.6423], ["O", 0.112, 0.1752, 0.6889], ["O", 0.9215, 0.3194, 0.7939], ["O", 0.3437, 0.3043, 0.7621], ["Ga", 0.9554, 0.4396, 0.4311], ["Ga", 0.9221, 0.6335, 0.0209], ["O", 0.1263, 0.3945, 0.7665], ["Ga", 0.7813, 0.292, 0.2156], ["Ge", 0.9078, 0.751, 0.4101], ["N", 0.8014, 0.6909, 0.9292], ["Ge", 0.5888, 0.1291, 0.0034], ["N", 0.981, 0.1069, 0.9656], ["N", 0.3413, 0.9419, 0.0619], ["O", 0.5503, 0.6223, 0.8658], ["O", 0.0508, 0.7251, 0.0576], ["O", 0.7844, 0.1118, 0.8291], ["Ge", 0.9739, 0.2115, 0.0743], ["O", 0.7608, 0.8793, 0.766], ["N", 0.5256, 0.7881, 0.3984], ["O", 0.9353, 0.9917, 0.6596], ["O", 0.4723, 0.5085, 0.1266], ["O", 0.2695, 0.3293, 0.1575], ["Ga", 0.5742, 0.6264, 0.1374], ["O", 0.8347, 0.2727, 0.0721], ["O", 0.4346, 0.3525, 0.9889], ["O", 0.9086, 0.1998, 0.5677], ["O", 0.5634, 0.4792, 0.4113], ["O", 0.3073, 0.9121, 0.3263], ["Ga", 0.7766, 0.0119, 0.2705], ["Ge", 0.6269, 0.1941, 0.5958], ["O", 0.7419, 0.4662, 0.823], ["N", 0.6702, 0.8996, 0.253], ["Ge", 0.7959, 0.0165, 0.7124], ["Ga", 0.0282, 0.4008, 0.89], ["Ga", 0.0155, 0.0544, 0.2724], ["O", 0.3659, 0.616, 0.4931], ["Ga", 0.7667, 0.2718, 0.839], ["Ga", 0.3756, 0.9042, 0.6999], ["Ge", 0.2648, 0.5516, 0.5832], ["N", 0.5286, 0.7664, 0.0717], ["O", 0.1461, 0.702, 0.305], ["O", 0.6259, 0.3406, 0.2028], ["O", 0.9013, 0.543, 0.1451], ["Ga", 0.4364, 0.7492, 0.5198], ["O", 0.7066, 0.158, 0.2701], ["O", 0.0246, 0.3959, 0.5617], ["Ga", 0.4018, 0.2378, 0.8901], ["Ga", 0.6223, 0.8899, 0.1051], ["O", 0.7672, 0.777, 0.4527], ["O", 0.2958, 0.4139, 0.525], ["O", 0.6922, 0.0593, 0.6102], ["O", 0.2745, 0.131, 0.5106], ["Ga", 0.3434, 0.1972, 0.1196], ["Ga", 0.2235, 0.9641, 0.494], ["O", 0.0019, 0.8104, 0.502], ["Ga", 0.1602, 0.6164, 0.9961], ["Ga", 0.0611, 0.788, 0.2034], ["N", 0.1074, 0.9449, 0.1703], ["O", 0.1844, 0.5323, 0.1325], ["O", 0.4813, 0.1894, 0.6014], ["O", 0.8848, 0.0278, 0.1576], ["Ge", 0.3943, 0.802, 0.0054], ["O", 0.9825, 0.7475, 0.7606], ["Ge", 0.1861, 0.5627, 0.2822], ["O", 0.3922, 0.8766, 0.8638], ["Ga", 0.4604, 0.931, 0.3907], ["Ga", 0.0549, 0.9702, 0.0092], ["N", 0.0244, 0.2115, 0.2224], ["Ge", 0.0026, 0.2785, 0.6558], ["Ge", 0.3136, 0.0109, 0.9148], ["O", 0.2845, 0.1579, 0.9741], ["O", 0.9191, 0.7927, 0.2673], ["Ga", 0.6875, 0.4522, 0.6765], ["O", 0.9086, 0.5958, 0.3878], ["Ga", 0.1363, 0.0274, 0.7429], ["Ga", 0.4094, 0.4504, 0.4138], ["O", 0.658, 0.2605, 0.464], ["Ga", 0.3348, 0.1751, 0.653], ["N", 0.8142, 0.4072, 0.33], ["Ga", 0.9605, 0.0584, 0.516], ["O", 0.1385, 0.6289, 0.5845], ["N", 0.6791, 0.0086, 0.017], ["O", 0.9182, 0.8938, 0.9489], ["O", 0.2503, 0.4738, 0.9435], ["Ga", 0.5744, 0.3889, 0.0584], ["O", 0.4887, 0.1083, 0.8897], ["O", 0.4623, 0.7512, 0.68], ["Ge", 0.6929, 0.5848, 0.9039], ["O", 0.4937, 0.0827, 0.3623], ["O", 0.648, 0.268, 0.9542], ["O", 0.5559, 0.5259, 0.6492], ["N", 0.4985, 0.159, 0.1282], ["Ge", 0.4729, 0.6107, 0.7373], ["O", 0.2768, 0.1161, 0.2413], ["O", 0.0855, 0.4476, 0.3182], ["N", 0.3245, 0.5577, 0.7315], ["Ga", 0.0704, 0.7639, 0.6334], ["O", 0.0557, 0.3376, 0.0329], ["O", 0.7722, 0.4619, 0.5477], ["Ga", 0.8355, 0.0318, 0.9929], ["O", 0.3234, 0.5135, 0.2987], ["O", 0.4379, 0.2886, 0.3363], ["O", 0.1617, 0.9597, 0.8916], ["Ge", 0.266, 0.4336, 0.8003], ["O", 0.0262, 0.554, 0.9263], ["Ge", 0.2625, 0.9673, 0.1947], ["Ge", 0.5576, 0.2042, 0.2657], ["N", 0.3081, 0.049, 0.7535], ["O", 0.6691, 0.521, 0.0388], ["N", 0.3704, 0.9034, 0.5372], ["N", 0.6865, 0.6423, 0.2539]]}, "structure_after_r2scan": {"lattice_angstrom": [[11.686, 0.152, 0.101], [0.152, 11.685, -0.082], [0.101, -0.082, 11.605]], "sites_fractional": [["Ga", 0.1113, 0.3417, 0.1965], ["O", 0.6834, 0.2903, 0.7068], ["O", 0.2961, 0.696, 0.9982], ["O", 0.8875, 0.0334, 0.3813], ["Ge", 0.6872, 0.4034, 0.4337], ["Ga", 0.3279, 0.4585, 0.0901], ["O", 0.0948, 0.0264, 0.4264], ["Ge", 0.8705, 0.7992, 0.8403], ["Ge", 0.8126, 0.5536, 0.2617], ["Ga", 0.3525, 0.1662, 0.3804], ["Ge", 0.6615, 0.7714, 0.3377], ["O", 0.1598, 0.9009, 0.6366], ["O", 0.115, 0.1781, 0.6904], ["O", 0.926, 0.3198, 0.7965], ["O", 0.3455, 0.3037, 0.762], ["Ga", 0.9457, 0.4385, 0.4361], ["Ga", 0.9221, 0.6359, 0.024], ["O", 0.1307, 0.4014, 0.764], ["Ga", 0.7819, 0.2873, 0.2105], ["Ge", 0.8997, 0.7488, 0.414], ["N", 0.8012, 0.692, 0.9306], ["Ge", 0.5901, 0.1292, 0.9974], ["N", 0.985, 0.1006, 0.9641], ["N", 0.3363, 0.9436, 0.0615], ["O", 0.5531, 0.628, 0.8613], ["O", 0.0483, 0.7271, 0.063], ["O", 0.7886, 0.1151, 0.8353], ["Ge", 0.9781, 0.2128, 0.0667], ["O", 0.7691, 0.8817, 0.7643], ["N", 0.5176, 0.7839, 0.3836], ["O", 0.9483, 0.0002, 0.668], ["O", 0.4689, 0.5113, 0.1268], ["O", 0.2654, 0.3292, 0.1584], ["Ga", 0.5703, 0.6278, 0.1383], ["O", 0.8362, 0.273, 0.0631], ["O", 0.4322, 0.35, 0.992], ["O", 0.9119, 0.2023, 0.5671], ["O", 0.5634, 0.4791, 0.4068], ["O", 0.3046, 0.9168, 0.3281], ["Ga", 0.7762, 0.009, 0.2743], ["Ge", 0.6312, 0.192, 0.6016], ["O", 0.7475, 0.4678, 0.8228], ["N", 0.6713, 0.8992, 0.2522], ["Ge", 0.8047, 0.0195, 0.7181], ["Ga", 0.0313, 0.4047, 0.8884], ["Ga", 0.0108, 0.0589, 0.2707], ["O", 0.3721, 0.6121, 0.4944], ["Ga", 0.7717, 0.2754, 0.8457], ["Ga", 0.3794, 0.9036, 0.6988], ["Ge", 0.2679, 0.5519, 0.5839], ["N", 0.5284, 0.7691, 0.0723], ["O", 0.1407, 0.7029, 0.3124], ["O", 0.6249, 0.3373, 0.1986], ["O", 0.9016, 0.5387, 0.1425], ["Ga", 0.4359, 0.7485, 0.5126], ["O", 0.706, 0.1573, 0.2697], ["O", 0.0218, 0.3981, 0.5633], ["Ga", 0.4028, 0.236, 0.8892], ["Ga", 0.6229, 0.8913, 0.1035], ["O", 0.757, 0.7746, 0.4547], ["O", 0.2987, 0.413, 0.5256], ["O", 0.708, 0.0607, 0.6102], ["O", 0.2772, 0.1325, 0.5108], ["Ga", 0.3427, 0.1967, 0.1177], ["Ga", 0.2268, 0.9659, 0.4914], ["O", 0.9855, 0.8099, 0.5112], ["Ga", 0.1613, 0.6186, 0.9984], ["Ga", 0.0588, 0.7908, 0.2101], ["N", 0.1051, 0.9446, 0.1731], ["O", 0.1811, 0.5354, 0.1353], ["O", 0.4879, 0.1716, 0.6134], ["O", 0.8829, 0.0277, 0.1593], ["Ge", 0.394, 0.8033, 0.0056], ["O", 0.9897, 0.7474, 0.7647], ["Ge", 0.1794, 0.5619, 0.287], ["O", 0.3937, 0.8759, 0.8635], ["Ga", 0.4602, 0.932, 0.3875], ["Ga", 0.0543, 0.9619, 0.0104], ["N", 0.0176, 0.2147, 0.219], ["Ge", 0.0045, 0.2795, 0.655], ["Ge", 0.3061, 0.0082, 0.913], ["O", 0.2853, 0.1572, 0.972], ["O", 0.9151, 0.7952, 0.2727], ["Ga", 0.6933, 0.4484, 0.6776], ["O", 0.9023, 0.5941, 0.3872], ["Ga", 0.1301, 0.0267, 0.7411], ["Ga", 0.41, 0.4501, 0.4109], ["O", 0.6538, 0.2612, 0.4695], ["Ga", 0.3356, 0.1721, 0.6545], ["N", 0.8123, 0.4034, 0.3268], ["Ga", 0.9626, 0.0583, 0.5168], ["O", 0.1415, 0.6315, 0.58], ["N", 0.681, 0.0077, 0.015], ["O", 0.9174, 0.8906, 0.9535], ["O", 0.2524, 0.477, 0.9452], ["Ga", 0.5722, 0.3903, 0.0571], ["O", 0.4961, 0.1105, 0.8813], ["O", 0.4635, 0.7487, 0.6741], ["Ge", 0.6935, 0.5878, 0.9039], ["O", 0.4915, 0.0823, 0.3576], ["O", 0.6471, 0.2703, 0.9546], ["O", 0.5581, 0.5167, 0.649], ["N", 0.4977, 0.1555, 0.1253], ["Ge", 0.4747, 0.6096, 0.7338], ["O", 0.2735, 0.1191, 0.2407], ["O", 0.0804, 0.4478, 0.3207], ["N", 0.3266, 0.5595, 0.7321], ["Ga", 0.0716, 0.7663, 0.6321], ["O", 0.0593, 0.3369, 0.0292], ["O", 0.7748, 0.4586, 0.544], ["Ga", 0.8373, 0.0331, 0.9969], ["O", 0.3177, 0.5115, 0.3001], ["O", 0.437, 0.2894, 0.3355], ["O", 0.16, 0.9539, 0.8887], ["Ge", 0.2691, 0.4361, 0.8005], ["O", 0.0286, 0.5568, 0.9282], ["Ge", 0.2581, 0.9699, 0.1964], ["Ge", 0.5568, 0.2034, 0.2611], ["N", 0.304, 0.0467, 0.7531], ["O", 0.6654, 0.5215, 0.0364], ["N", 0.374, 0.9043, 0.5357], ["N", 0.6864, 0.6412, 0.2498]]}, "run_times": ["r²SCAN and HSE06 on the channel's crystal in our DFT code (4 atoms): 11 s on 16 vCPUs (Intel Xeon).", "melt, quench and vibrations of the glass with PET-MAD, 6 runs (122 atoms): 2,228 to 2,553 s each on 4 vCPUs (AMD EPYC).", "r²SCAN relaxation of the glass in our DFT code, 6 runs (122 atoms): 348 to 610 s each on 16 vCPUs (Intel Xeon).", "levels of the glass in our DFT code, once with HSE06 and twice with dielectric-dependent PBE0, 6 runs (122 atoms): 679 to 1,600 s each on 16 vCPUs (Intel Xeon).", "melt and quench of the insulator on the channel with PET-MAD, 10 runs (304 atoms): 1,216 to 1,947 s each on 16 vCPUs (AMD EPYC).", "r²SCAN relaxation of the stack in our DFT code, 10 runs (394 atoms): 496 to 2,121 s each on 16 vCPUs (Intel Xeon)."]}